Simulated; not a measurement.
{"material": "amorphous SiO₂/largely crystalline HfO₂ with an oxide layer of 75% Li and 25% Th", "family": "dipole layers between amorphous silica and largely crystalline hafnia", "design": {"dopant": "Th", "codopant": "Li", "share": 75}, "added_cations_1e14_per_cm2": {"Li": 5.44, "Th": 1.81}, "method": "Learned potentials made this structure. NEP89 quenched the two films, and PET-MAD relaxed them, and then, with every mass set to 25 u, melted the middle of the stack at 5000 K, held it at 3200 K for 4.5 ps, cooled it to 1400 K in 9 ps and then to 100 K, and relaxed it. r²SCAN at 500 eV (PAW, Γ point, dipole correction) then relaxed it for up to 12 steps, towards 0.12 eV/Å. Atoms tagged 0 stayed where the potentials put them, and those tagged 2 moved as one body. The undoped stacks' and crystalline oxides' values were calculated beforehand in the DFT code, with the same PAW files. A threshold shift is the vacuum step of a blank, which is the same stack with a layer of HfO₂, less this stack's.", "check_against_measurements": "This method missed its check: for six elements, differences between mean shifts were 0.32 V off, where 0.25 was allowed and predicting no change gives 0.44. That supports a large change's direction, and not its size. The other quantities are unchecked. No measured shift was compared for Li. No measured shift was compared for Th.", "limits": "There is no silicon channel, gate metal or fixed charge, and the layer was put at the interface by hand. The potentials have no explicit long-range electrostatics. PET-MAD's energies favour large dipoles more than r²SCAN's do, so it probably exaggerates differences between layers. The slab's free faces can set its gap. The melt's height is fixed by an assumed volume for each oxide, which the added thickness mostly repeats.", "note": "This is one small glass. Its step scatters from glass to glass by 0.6 to 1.2 V, depending on the layer, so only the mean of many is a prediction. A state's shares are as the DFT code divides it among the atoms, and another division would give other shares.", "zero_of_the_shifts": "The blank only adds HfO₂ to HfO₂, which should shift nothing, yet its vacuum step lies 0.26 ± 0.05 V from that of the stack with no layer, for an unknown cause. So the zero of these shifts is unsure by about that much, and those from the blank were mostly more negative than the measured ones.", "threshold_shift_of_all_cells_V": {"mean": -0.895, "standard_error": 0.072, "cells": 128, "mean_from_the_stack_with_no_layer": -0.631}, "r2SCAN": {"vacuum_step_hafnia_less_silica_eV": -0.092, "slab_gap_eV": 4.395, "highest_filled_state_shares": {"O": 0.96, "Si": 0.0, "Hf": 0.04, "Li": 0.0, "Th": 0.0}, "lowest_empty_state_shares": {"O": 0.57, "Si": 0.15, "Hf": 0.25, "Li": 0.02, "Th": 0.02}, "threshold_shift_V": -1.552, "largest_force_left_eV_per_angstrom": 0.177, "dopants": {"Li": {"effective_coordination_number": 3.36, "oxygen_bond_angstrom": 2.015, "share_of_its_oxygens_on_Si": 0.45, "share_of_its_oxygens_on_Hf": 0.64}, "Th": {"effective_coordination_number": 5.01, "oxygen_bond_angstrom": 2.296, "share_of_its_oxygens_on_Si": 0.5, "share_of_its_oxygens_on_Hf": 0.6}}, "Si_O_Si_bridges": 43, "oxygens_on_one_Si": 11, "O_O_bonds": 0}, "structure_from_the_learned_potentials": {"cell_angstrom": [10.5, 10.5, 28.0], "elements": "O O O O O O Si Si Si O O O Si O Si Si Si Si O O O O O Si O O O Si O O Si O O O Si O O O Si O O Si O O O O O Si Si O Si O O O O O Si O O Si O Si O Si Si Si O O Si O O O O Hf Hf O Hf Hf O O Hf O O O Hf O O O O O O O Hf O Hf O O O O O Hf Hf O O O Hf Hf Hf O Hf O Hf O O O Hf O Hf O O O O O Hf O O O O O Hf O O Hf O Hf O O O Hf O O Hf Hf O Li Li O O Li Li O Th O Th O O O Li Li", "tags": "110011000000110100011000011101011011011011000001000010111000010101010111122221121222212121222121212221222112111121121212212111122212111111112212111111111111111", "positions_angstrom": [[1.299, 6.188, 12.225], [0.548, 9.6, 13.13], [2.245, 6.961, 6.012], [9.739, 0.756, 5.226], [9.813, 3.068, 9.776], [7.133, 9.951, 9.992], [4.377, 3.445, 6.794], [8.325, 4.834, 6.574], [2.793, 5.748, 6.941], [3.972, 4.904, 6.162], [1.731, 2.239, 8.864], [9.006, 8.667, 5.554], [7.757, 8.433, 13.75], [3.047, 4.412, 13.005], [6.05, 4.673, 8.802], [7.839, 10.285, 11.476], [5.438, 9.182, 6.63], [8.047, 7.608, 6.351], [8.058, 1.578, 6.997], [1.424, 3.818, 11.032], [4.142, 7.99, 10.509], [2.16, 9.079, 7.763], [0.265, 2.458, 6.802], [9.608, 6.411, 8.585], [4.755, 3.789, 8.354], [3.956, 2.598, 14.652], [4.881, 7.762, 16.808], [0.603, 10.117, 11.41], [3.973, 8.956, 5.955], [8.679, 4.025, 11.927], [6.451, 1.424, 6.874], [7.191, 9.074, 12.362], [3.38, 5.487, 10.652], [10.213, 9.863, 7.433], [10.272, 10.013, 14.524], [7.189, 4.023, 9.79], [1.187, 9.284, 5.355], [5.616, 6.135, 9.407], [8.745, 4.18, 10.326], [9.506, 5.06, 7.687], [9.244, 5.777, 10.044], [4.363, 3.926, 13.775], [5.422, 9.258, 8.273], [1.712, 4.614, 7.412], [3.032, 2.526, 6.68], [6.487, 8.022, 6.224], [5.645, 2.652, 6.162], [4.039, 6.593, 9.718], [9.346, 2.083, 6.136], [3.34, 6.514, 8.253], [2.411, 8.58, 6.227], [6.914, 4.845, 7.421], [7.368, 1.254, 11.941], [8.411, 7.38, 7.96], [0.52, 9.407, 9.88], [9.406, 10.176, 11.431], [0.832, 2.541, 10.234], [0.404, 7.352, 8.356], [8.251, 6.157, 5.637], [1.647, 2.975, 7.435], [6.047, 0.08, 6.071], [3.836, 9.365, 11.406], [5.942, 1.275, 8.407], [2.276, 5.007, 11.734], [10.173, 9.781, 5.812], [5.727, 10.473, 9.35], [8.738, 3.546, 5.652], [4.577, 0.038, 10.476], [0.667, 8.96, 8.377], [3.012, 6.533, 18.369], [2.254, 9.552, 11.519], [8.765, 7.218, 13.511], [2.9, 7.532, 14.637], [1.971, 4.368, 21.242], [8.968, 4.361, 21.248], [0.22, 0.226, 20.95], [0.225, 6.951, 22.343], [5.379, 1.689, 16.271], [5.378, 4.408, 19.118], [7.222, 5.477, 20.963], [9.798, 5.638, 17.389], [7.222, 0.228, 20.957], [5.474, 5.807, 22.774], [0.204, 2.948, 20.759], [3.721, 1.698, 22.343], [9.118, 9.672, 18.843], [1.97, 0.558, 22.76], [6.468, 3.779, 16.683], [5.468, 2.996, 22.728], [5.476, 9.584, 19.077], [1.98, 8.251, 22.706], [3.738, 8.2, 20.755], [0.216, 1.699, 22.342], [8.625, 9.694, 14.394], [3.729, 6.953, 22.342], [0.233, 6.095, 15.614], [8.975, 8.248, 22.72], [2.596, 4.866, 16.416], [1.975, 5.811, 22.766], [1.963, 2.998, 22.709], [5.475, 9.613, 21.238], [0.509, 9.488, 17.836], [8.971, 0.553, 22.768], [3.724, 0.228, 20.948], [5.479, 8.249, 22.718], [6.709, 5.495, 15.549], [7.237, 2.892, 13.068], [5.474, 4.362, 21.251], [6.485, 7.822, 14.601], [3.448, 4.432, 18.187], [1.773, 4.009, 19.126], [2.032, 6.853, 16.316], [5.466, 0.553, 22.766], [8.988, 4.372, 19.029], [2.043, 9.382, 19.202], [7.219, 1.699, 22.35], [0.381, 7.228, 17.917], [8.97, 9.612, 21.241], [10.446, 1.081, 14.861], [8.978, 5.806, 22.772], [3.729, 2.949, 20.762], [2.488, 8.778, 16.961], [3.726, 5.475, 20.958], [10.402, 2.597, 18.687], [0.625, 3.665, 14.137], [5.946, 1.739, 18.428], [7.866, 4.522, 14.336], [8.962, 2.996, 22.726], [7.217, 2.946, 20.765], [1.973, 9.617, 21.235], [4.437, 0.069, 15.488], [0.221, 5.474, 20.957], [3.824, 8.391, 18.445], [3.686, 2.547, 17.368], [7.268, 0.07, 18.509], [8.019, 6.142, 16.912], [4.972, 5.124, 14.666], [6.661, 1.898, 14.659], [7.071, 3.424, 18.575], [8.53, 1.84, 18.563], [0.219, 8.198, 20.757], [7.227, 6.953, 22.35], [4.552, 8.616, 15.041], [7.228, 8.197, 20.76], [1.902, 8.135, 13.08], [4.128, 1.652, 19.227], [5.459, 3.501, 12.635], [0.881, 1.245, 11.176], [8.039, 0.752, 15.316], [6.834, 7.945, 9.237], [0.782, 1.074, 17.742], [1.579, 2.586, 15.647], [4.401, 9.383, 12.922], [10.016, 5.418, 13.486], [10.49, 3.682, 17.011], [0.202, 9.183, 15.855], [6.897, 0.205, 16.645], [4.57, 0.755, 13.654], [1.214, 7.049, 19.527]]}, "structure_after_r2SCAN": {"cell_angstrom": [10.5, 10.5, 28.0], "elements": "O O O O O O Si Si Si O O O Si O Si Si Si Si O O O O O Si O O O Si O O Si O O O Si O O O Si O O Si O O O O O Si Si O Si O O O O O Si O O Si O Si O Si Si Si O O Si O O O O Hf Hf O Hf Hf O O Hf O O O Hf O O O O O O O Hf O Hf O O O O O Hf Hf O O O Hf Hf Hf O Hf O Hf O O O Hf O Hf O O O O O Hf O O O O O Hf O O Hf O Hf O O O Hf O O Hf Hf O Li Li O O Li Li O Th O Th O O O Li Li", "tags": "110011000000110100011000011101011011011011000001000010111000010101010111122221121222212121222121212221222112111121121212212111122212111111112212111111111111111", "positions_angstrom": [[1.195, 6.254, 12.097], [0.565, 9.534, 12.989], [2.245, 6.961, 6.012], [9.739, 0.756, 5.226], [9.77, 3.006, 9.665], [7.159, 9.984, 9.965], [4.377, 3.445, 6.794], [8.325, 4.834, 6.574], [2.793, 5.748, 6.941], [3.972, 4.904, 6.162], [1.731, 2.239, 8.864], [9.006, 8.667, 5.554], [7.728, 8.594, 13.553], [2.812, 4.323, 12.953], [6.05, 4.673, 8.802], [7.813, 10.582, 11.407], [5.438, 9.182, 6.63], [8.047, 7.608, 6.351], [8.058, 1.578, 6.997], [1.312, 3.912, 10.873], [4.145, 8.003, 10.436], [2.16, 9.079, 7.763], [0.265, 2.458, 6.802], [9.608, 6.411, 8.585], [4.755, 3.789, 8.354], [3.98, 2.61, 14.405], [5.141, 7.311, 16.47], [0.566, 10.164, 11.356], [3.973, 8.956, 5.955], [8.735, 4.028, 11.832], [6.451, 1.424, 6.874], [7.05, 9.608, 12.472], [3.356, 5.509, 10.685], [10.213, 9.863, 7.433], [10.35, 9.976, 14.404], [7.189, 4.01, 9.762], [1.187, 9.284, 5.355], [5.61, 6.121, 9.415], [8.755, 4.146, 10.242], [9.506, 5.06, 7.687], [9.246, 5.755, 10.021], [4.271, 3.986, 13.562], [5.422, 9.258, 8.273], [1.712, 4.614, 7.412], [3.032, 2.526, 6.68], [6.487, 8.022, 6.224], [5.645, 2.652, 6.162], [4.034, 6.575, 9.721], [9.346, 2.083, 6.136], [3.34, 6.514, 8.253], [2.411, 8.58, 6.227], [6.914, 4.845, 7.421], [7.338, 1.595, 11.618], [8.411, 7.38, 7.96], [0.382, 9.418, 9.858], [9.373, 10.37, 11.448], [0.791, 2.555, 10.187], [0.404, 7.352, 8.356], [8.251, 6.157, 5.637], [1.647, 2.975, 7.435], [6.047, 0.08, 6.071], [3.794, 9.37, 11.31], [5.942, 1.275, 8.407], [2.148, 5.043, 11.669], [10.173, 9.781, 5.812], [5.739, 10.478, 9.34], [8.738, 3.546, 5.652], [4.585, 0.057, 10.452], [0.667, 8.96, 8.377], [2.984, 6.508, 18.015], [2.227, 9.592, 11.326], [8.645, 7.478, 12.869], [2.865, 7.457, 14.327], [1.957, 4.355, 20.883], [8.954, 4.349, 20.889], [0.205, 0.213, 20.592], [0.21, 6.938, 21.985], [5.366, 1.768, 15.962], [5.343, 4.44, 18.79], [7.208, 5.464, 20.604], [9.788, 5.691, 17.136], [7.208, 0.215, 20.598], [5.459, 5.794, 22.416], [0.189, 2.935, 20.4], [3.706, 1.685, 21.984], [9.065, 9.702, 18.577], [1.955, 0.545, 22.402], [6.35, 3.898, 16.4], [5.454, 2.983, 22.369], [5.502, 9.556, 18.703], [1.965, 8.238, 22.348], [3.724, 8.187, 20.396], [0.201, 1.686, 21.984], [8.733, 9.601, 14.406], [3.715, 6.94, 21.984], [0.188, 6.186, 15.338], [8.961, 8.236, 22.362], [2.524, 4.879, 16.068], [1.961, 5.798, 22.408], [1.948, 2.985, 22.35], [5.46, 9.6, 20.88], [0.396, 9.536, 17.688], [8.957, 0.54, 22.409], [3.709, 0.215, 20.59], [5.465, 8.236, 22.359], [6.424, 5.842, 15.458], [7.11, 3.186, 12.878], [5.46, 4.349, 20.892], [6.504, 7.888, 14.386], [3.436, 4.408, 17.833], [1.755, 4.008, 18.766], [2.011, 6.861, 16.01], [5.451, 0.54, 22.407], [8.97, 4.409, 18.7], [2.074, 9.239, 18.775], [7.204, 1.686, 21.991], [0.405, 7.292, 17.621], [8.956, 9.599, 20.882], [10.476, 1.058, 14.644], [8.963, 5.793, 22.413], [3.714, 2.936, 20.403], [3.051, 8.747, 16.466], [3.712, 5.462, 20.599], [10.394, 2.639, 18.338], [0.291, 3.742, 13.839], [5.915, 1.784, 18.106], [7.609, 4.889, 14.038], [8.947, 2.983, 22.367], [7.202, 2.933, 20.406], [1.958, 9.604, 20.876], [4.567, 0.085, 15.206], [0.206, 5.461, 20.598], [3.997, 8.247, 18.106], [3.645, 2.556, 17.056], [7.242, 0.159, 18.167], [8.037, 6.181, 16.628], [4.841, 5.204, 14.426], [6.691, 2.021, 14.37], [7.05, 3.484, 18.216], [8.511, 1.897, 18.193], [0.204, 8.186, 20.399], [7.212, 6.94, 21.991], [4.458, 8.609, 14.862], [7.214, 8.184, 20.401], [1.833, 8.001, 12.823], [4.066, 1.651, 18.848], [5.312, 3.668, 12.35], [0.901, 1.292, 11.162], [8.093, 0.851, 14.983], [6.88, 7.981, 9.328], [0.738, 1.06, 17.522], [1.503, 2.751, 15.192], [4.326, 9.33, 12.821], [9.758, 5.607, 13.307], [10.47, 3.74, 16.677], [0.452, 9.184, 15.698], [6.951, 0.296, 16.314], [4.822, 0.676, 13.394], [1.383, 7.159, 19.148]]}, "run_times": ["melt and quench of 2 cells with the learned potential PET-MAD, 64 runs (159 atoms): 2,558 to 6,768 s each on 4 vCPUs (AMD EPYC, Intel Xeon).", "r²SCAN relaxation, 128 runs (159 atoms): 116 to 1,027 s each on 16 vCPUs (AMD EPYC, Intel Xeon).", "HSE06 single point, 4 runs (159 atoms): 545 to 753 s each on 16 vCPUs (Intel Xeon)."]}